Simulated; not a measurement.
{"formula": "Sr2MgMoN4", "space_group": "Pmmn", "property": "orbital make-up of the electronic states", "method": {"name": "r²SCAN, with Löwdin's projections of the states", "program": "our DFT code", "known_error": "In our tests on 61 crystals, our DFT code and VASP agreed within 0.05 eV on a centre and 1 point on a share nine times in ten, but another choice of orbitals often changes a share by 10 to 60% of itself, and typically moves a centre by 0.1 eV, or by 0.3 for an early metal's d and 0.7 for a metal's p."}, "notes": ["Our DFT code projects the states on free atoms' orbitals, made orthogonal by Löwdin's method, and our own script averages over energy, so counts and shares are approximate.", "A shell's centre is the mean energy of the middle 80% of its filled states, over all its element's atoms, and its marks are the means around their 10% and 90% points. Its count includes its share of the bonds, so a formally empty shell has one too.", "What a shell has below the lowest energy that is counted, as in the 2s bands of N, O and F, is left out, so its count can be short.", "Energies are from the valence-band top, and states are counted down to −12 eV. A shell may have gaps between its marks, so its centre is a mean and needn't be a level. Weight in a distant band can pull a mark far out, and the centre too.", "The shares of the highest filled and the lowest empty state are means over any states that are degenerate with them. Those within 0.3 eV can differ, since a flatter band nearby can outweigh that state.", "The rest of the states lies in shells that aren't named, such as most elements' outer s, or in no orbital, as between the atoms. Most metals' empty p shells aren't projected on, so their neighbours' counts and shares take in part of that weight.", "The empty d shell of Sr is projected on for the shares, and not for the counts.", "The d shell of Sr is wide enough to take in part of the neighbours' states, so its weight in the filled states can be too high.", "The remaining notes are on the crystal's structure and ground state.", "The gap in r²SCAN is typically 20 to 30% too narrow, by our tests."], "structure": {"origin_choice": 2, "cell": {"a": 5.918, "b": 7.101, "c": 6.148}, "sites": [["Sr", "4e", 0.25, 0.0017, 0.2366], ["Mg", "2a", 0.25, 0.25, 0.7862], ["Mo", "2b", 0.25, 0.75, 0.798], ["N", "4e", 0.25, 0.5228, 0.6441], ["N", "4f", 0.5048, 0.25, 0.0144]], "relaxed_in": "r²SCAN", "starting_structure": "a calculated one from the Alexandria database"}, "values": {"filled_shells": {"Mo 4d": {"electrons_per_atom": 3.9, "centre_eV": -3.5, "lower_mark_eV": -4.2, "upper_mark_eV": -2.7}, "N 2p": {"electrons_per_atom": 4.4, "centre_eV": -1.96, "lower_mark_eV": -3.9, "upper_mark_eV": -0.4}}, "shares_within_0.3_eV_of_the_valence_band_top_percent": {"N 2p": 92, "Sr 4d": 4, "Mo 4d": 1, "the rest": 3}, "shares_within_0.3_eV_of_the_conduction_band_bottom_percent": {"Sr 4d": 30, "Mo 4d": 29, "N 2p": 8, "the rest": 33}, "shares_of_the_highest_filled_state_percent": {"N 2p": 95, "Sr 4d": 3, "the rest": 2}, "shares_of_the_lowest_empty_state_percent": {"Mo 4d": 33, "Sr 4d": 30, "N 2p": 6, "the rest": 31}}, "ground_state": {"method": "r²SCAN", "program": "our DFT code", "energy_above_hull_meV_per_atom": 40, "magnetic_order": "none"}, "notes_on_the_results": {"notes": ["The remaining notes are on the crystal's structure and ground state.", "The crystal's relaxation began in space group Pmn2_1 with 16 atoms in the primitive cell, and ended within 0.03 Å of the higher symmetry of space group Pmmn."]}, "run_times": {"this_property": ["Our DFT code, r²SCAN single point with density of states, 2 runs (16 atoms, 80 k-points, 720-point k-mesh for the density of states): 22 to 25 s each on 16 vCPUs (AMD EPYC).", "Of these, the runs added for the analysis of the shells (methods run: r²SCAN) used 6.7 vCPU-minutes.", "Of these, the runs added for the analysis of the band edges (methods run: r²SCAN) used 5.9 vCPU-minutes.", "A calculation may also rest on runs that weren't added for it."]}}